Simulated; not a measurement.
{"material": "amorphous SiO₂/largely crystalline HfO₂ with an oxide layer of 50% Lu and 50% Pm", "family": "dipole layers between amorphous silica and largely crystalline hafnia", "design": {"dopant": "Lu", "codopant": "Pm", "share": 50}, "added_cations_1e14_per_cm2": {"Lu": 3.63, "Pm": 3.63}, "method": "Learned potentials made this structure. NEP89 quenched the two films, and PET-MAD relaxed them, and then, with every mass set to 25 u, melted the middle of the stack at 5000 K, held it at 3200 K for 4.5 ps, cooled it to 1400 K in 9 ps and then to 100 K, and relaxed it. r²SCAN in our DFT code at 500 eV (PAW, Γ point, dipole correction) then relaxed it for up to 12 steps, towards 0.12 eV/Å. Atoms tagged 0 stayed where the potentials put them, and those tagged 2 moved as one body. The undoped stacks' and crystalline oxides' values were calculated beforehand in our DFT code, with the same PAW files. A threshold shift is the vacuum step of a blank, which is the same stack with a layer of HfO₂, less this stack's. The learned potential is poor for open 4f shells, so it melted La in place of Pm, and only the DFT relaxation tells the two apart. There Pm is trivalent, with its 4f electrons held in the core, so their levels are left out of the gap.", "check_against_measurements": {"summary": "This method missed its check against measured shifts twice. At first, against the stack with no layer, only three of La, Al, Y, Mg and Sc had the right sign, where four were asked. The blank was brought in after that, and Ti, Ta, Sr and three lanthanides were tried, the last with Y standing in for them in the melt. Differences between layers were then 0.32 V off (root mean square), where 0.25 was allowed and predicting no change gives 0.44. Against the blank, ten of the 11 shifts were too negative, and two of the three measured as positive weren't reproduced. The most negative shift was about twice the largest reported for it, and for the four new elements with negative measured shifts, differences were no better than predicting none. So the check supports a large change's direction, and not its size. Most measured doses are unknown, and two values are inferred from abstracts. The other elements, and the gap, thickness and energy, are unchecked.", "properties": {"threshold shift": {"bar": "missed, with differences between layers 0.32 V off, where 0.25 was allowed and predicting no change gives 0.44, and two of three measured positive shifts not reproduced", "least_change_taken_as_resolved": "0.75 V"}}}, "limits": "There is no silicon channel, gate metal or fixed charge, and the layer was put at the interface by hand. The potentials have no explicit long-range electrostatics. PET-MAD's energies favour large dipoles more than r²SCAN's do, so it probably exaggerates differences between layers. The slab's free faces can set its gap. The melt's height is fixed by an assumed volume for each oxide, which the added thickness mostly repeats.", "caution": "Some of these results are doubtful; see the notes after them.", "zero_of_the_shifts": "The blank only adds HfO₂ to HfO₂, which should shift nothing, yet its vacuum step lies 0.26 ± 0.05 V from that of the stack with no layer, for an unknown cause. So the zero of these shifts is unsure by about that much, and those from the blank were mostly more negative than the measured ones.", "cells": 127, "threshold_shift_V": {"mean": -0.48, "standard_error": 0.073}, "added_thickness_angstrom": {"mean": 2.574, "standard_error": 0.023}, "slab_gap_r2SCAN_plus_HSE06_opening_eV": {"mean": 4.921, "standard_error": 0.042}, "energy_per_cation_from_crystalline_oxide_eV": {"mean": -0.069, "standard_error": 0.032}, "single_cells_shifts_V": [0.38, -0.19, -1.81, -1.33, -0.63, 0.46, -0.48, -0.76, 0.84, -0.43, -1.77, -0.12, -0.72, -0.66, 0.33, 0.51, -1.97, 1.13, 0.21, 0.4, -1.54, -0.51, -0.32, -0.56, -0.46, -0.21, -0.86, -2.01, -0.31, -1.19, -0.5, -1.16, -0.68, -0.28, 0.42, -0.47, -1.38, 1.22, -0.4, -0.29, -1.16, -0.18, -0.81, -2.68, 0.4, -1.12, -0.78, 0.23, 0.42, -1.09, -0.17, -0.38, -0.47, -0.39, -0.08, 1.14, -0.57, 0.46, -0.84, 0.32, -1.08, -0.39, -0.43, -2.07, -1.06, 0.79, -0.74, -0.0, -1.23, 0.03, 1.54, 0.73, -0.07, -1.42, -0.64, 0.42, -0.41, -1.79, -0.57, -0.77, -0.28, -0.96, 0.22, -0.18, 0.51, 0.35, -1.06, -1.99, -1.03, -0.33, -1.67, 1.04, -0.26, 0.1, -0.11, 0.59, -0.59, -2.28, -1.12, -1.03, 0.05, -0.09, 1.14, -0.76, -0.02, -1.1, -0.58, 0.12, -0.33, 0.32, -2.07, -0.71, -0.64, -1.22, -0.76, -0.67, -1.29, -2.11, 0.12, -0.48, -0.05, -1.06, 1.16, -1.64, -1.16, -1.76, -0.29], "report": "Means over 127 cells, each ± its standard error. Learned potentials melted, quenched and relaxed them, and r²SCAN relaxed their middles further.\nLeft out: 1 because the gap was under 0.2 eV.\nThreshold shift from the blank: −0.48 ± 0.07 V. Single cells scatter by 0.83 V, with quartiles of −1.06, −0.47 and +0.04 V.\nThat is a dipole of −0.18 ± 0.03 D for each added cation, counted positive where the hafnia's side is positive.\nFrom the stack with no layer, the shift would be −0.21 ± 0.08 V. The check against measurements didn't settle which zero is better.\nFormal ionic charges on the same atoms, with no electronic screening, would give −0.84 ± 0.37 V from the blank.\nIn 4 of the cells, HSE06 at fixed atoms moves the shift by −0.01 ± 0.01 V. That isn't included.\nNo measured shift was compared for Lu.\nNo measured shift was compared for Pm.\nLu: effective coordination number 5.2, with Lu–O bonds of 2.20 Å. Of its oxygens, 50% also bind Si and 52% Hf. Its depths have a standard deviation of 2.1 Å.\nPm: effective coordination number 5.2, with Pm–O bonds of 2.36 Å. Of its oxygens, 50% also bind Si and 53% Hf. Its depths have a standard deviation of 2.1 Å.\nAgainst the stack with no layer, Si–O–Si bridges change by −3.6 ± 0.2 a cell, and oxygens on just one Si by +7.1 ± 0.4. Against the blank, whose HfO₂ itself opens about two bridges, they change by −1.5 ± 0.2 and +3.0 ± 0.4.\nCells with an O–O bond: 1.\nThickness added to the stack with no layer: +2.57 ± 0.02 Å. The melt was held 2.71 Å taller, by an assumed 37.3 Å³ for each added cation with its oxygen, so this thickness mostly repeats an input.\nGap of the whole slab: 4.92 ± 0.04 eV, against 5.09 in the blank. It is r²SCAN's mean of 3.88 eV, plus the 1.04 eV that HSE06 adds in 4 of the cells.\nIn r²SCAN the highest filled state lies 92% on O, with 25% in the two unmelted outer layers. In r²SCAN the lowest empty state lies 48% on O, 37% on Hf, 7% on Si, 6% on Pm, with 55% in the two unmelted outer layers. A state's shares are as our DFT code divides it among the atoms, and another division would give other shares.\nEnergy to take in a cation from Lu₂O₃ (space group 206, relaxed in r²SCAN in VASP) and Pm₂O₃ (space group 206, relaxed in r²SCAN in VASP): −0.07 ± 0.03 eV. It includes what the fast quench leaves in the glass.\nThe learned potential is poor for open 4f shells, so it melted La in place of Pm, and only the DFT relaxation tells the two apart. There Pm is trivalent, with its 4f electrons held in the core, so their levels are left out of the gap.\nr²SCAN's root mean square force on the melted atoms was 0.32 eV/Å before it relaxed them. The largest force left in a cell has a median of 0.11 eV/Å, and is at most 1.62.", "notes_on_the_results": {"known_limit": "Where our DFT code holds a lanthanide's 4f shell in the core, it uses pslibrary's PAW files with an added f projector. That projector was set by agreement with VASP, so a repeat in VASP isn't wholly independent. "}, "run_times": ["melt and quench of 2 cells with the learned potential PET-MAD, 64 runs (164 atoms): 2,799 to 5,466 s each on 4 vCPUs (AMD EPYC, Intel Xeon).", "r²SCAN relaxation in our DFT code, 128 runs (164 atoms): 192 to 1,588 s each on 16 vCPUs (AMD EPYC, Intel Xeon).", "HSE06 single point in our DFT code, 4 runs (164 atoms): 889 to 1,066 s each on 16 vCPUs (Intel Xeon)."]}